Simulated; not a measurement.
{"material": "amorphous Nb₆₃Al₃₇ oxide", "family": "optical oxide films and glasses", "design": {"base": "Nb", "second": "Al", "second_percent": 37, "third": null, "third_percent": 0, "fourth": null, "fourth_percent": 0}, "nominal_atomic_percent": {"Al": 11.82, "Nb": 20.13, "O": 68.05}, "method": "One cell of this glass, which learned potentials quenched from the melt and DFT then relaxed. One cell's values scatter about the glass's. Springs kept the hot anions from pairing. So fast a quench leaves more disorder than a real glass has, and the composition may really crystallise or unmix. VASP then calculated the cells in r²SCAN+rVV10 at one k-point, without spin. A cell counts as relaxed if no force is over 0.15 eV/Å. A learned potential proposes how the ions follow a strain or a field, and directions in which it slides are pinned. That can leave one cell's modulus a fifth too high. The moduli are Voigt's averages, an upper bound. Neighbours are counted within 1.32 times the cation's usual distance to its three nearest anions, and their means are over the cations. The mean bond length averages each kind of bond's median. The formation energy is from the elements' crystals and molecules, whose runs had their own cutoff and k-meshes, with no correction. The electrons' responses are plain r²SCAN's. The spectrum is of independent electrons on a finer mesh, with the empty bands raised by HSE06's shift. Tauc's line is fitted where α is 30,000 to 200,000 per cm, and no gap is given where it ends well below the cells' lowest transitions. The index is at 633 nm, from ε∞ in a finite field, with that spectrum's dispersion.", "check_against_measurements": {"summary": "Against measurements on dense films and bulk glasses of oxides and oxynitrides, this method's mean error, and its root-mean-square error in a change, were: density 1% low and 5% (45 cases); Young's modulus 18% low and 21% (29 cases); index 1% high and 3% (34 cases); dielectric constant κ 3% low and 37% (76 cases); Tauc gap 13% low and 23% (31 cases, and 1 with no value). Over amorphous materials of all sorts, they were 1% high and 2% for 50 bond lengths, and 1% high and 13% for 53 coordination numbers. No formation energy or thermal conductivity was compared.", "properties": {"density": {"bar": "met", "least_change_taken_as_resolved": "12%"}, "Young's modulus": {"bar": "missed, with an error in a change of 21% (23% among films), against a bar of 11% and 64% for predicting no change", "least_change_taken_as_resolved": "26%"}, "refractive index": {"bar": "missed, with an error in a change of 4.1% among films, against a bar of 3.5% and 19% for predicting no change", "least_change_taken_as_resolved": "7%"}, "dielectric constant κ": {"bar": "missed, with an error in a change of 37% (45% among films), against a bar of 15% and 90% for predicting no change", "least_change_taken_as_resolved": "57%"}, "Tauc gap": {"bar": "missed, with an error in a change of 23%, against a bar of 9% and 39% for predicting no change", "least_change_taken_as_resolved": "26%"}, "mean bond length": {"bar": "missed, with an error in a change of 2.7% among films, against a bar of 2% and 22% for predicting no change", "least_change_taken_as_resolved": "4%"}, "mean coordination number": {"bar": "missed, with an error in a change of 13% (15% among films), against a bar of 10% and 69% for predicting no change", "least_change_taken_as_resolved": "17%"}}}, "atoms_in_the_cell": {"Al": 12, "Nb": 20, "O": 68}, "density_g_per_cm3": 4.01, "youngs_modulus_gpa": 85.192, "mean_coordination": 5.094, "mean_bond_length_angstrom": 1.917, "formation_energy_ev_per_atom": -2.942, "static_dielectric_constant": 16.403, "refractive_index": 2.022, "tauc_gap_ev": 4.359, "bulk_modulus_gpa": 65.341, "shear_modulus_gpa": 33.208, "electronic_dielectric_constant": 3.908, "hse06_gap_between_levels_at_gamma_ev": 4.064, "failures": [], "structure_from_the_learned_potential": {"cubic_cell_side_angstrom": 11.16, "positions_angstrom": {"Al": [[1.286, 3.966, 2.588], [7.601, 4.699, 5.155], [2.649, 2.814, 4.943], [2.575, 9.865, 9.108], [3.697, 10.936, 0.183], [4.703, 8.204, 11.136], [9.154, 6.945, 3.961], [4.404, 4.804, 5.739], [0.871, 0.31, 5.491], [9.858, 4.026, 3.079], [10.672, 3.479, 11.048], [7.455, 2.019, 10.77]], "Nb": [[9.094, 0.741, 3.544], [7.097, 8.389, 8.837], [8.295, 5.236, 10.637], [5.573, 4.061, 1.513], [4.757, 4.255, 9.315], [0.922, 5.822, 5.292], [1.878, 9.959, 2.615], [5.167, 0.603, 8.589], [10.678, 7.804, 1.001], [6.01, 7.522, 5.305], [0.329, 0.03, 10.822], [9.572, 4.895, 7.812], [3.24, 6.785, 7.585], [7.59, 9.931, 1.061], [2.2, 5.563, 11.076], [3.578, 6.676, 2.77], [7.843, 1.705, 7.221], [5.105, 9.746, 3.19], [10.239, 10.156, 8.114], [5.92, 1.883, 4.617]], "O": [[1.561, 6.797, 6.905], [9.506, 7.792, 2.486], [4.511, 2.529, 8.803], [4.13, 6.758, 5.887], [2.135, 6.618, 4.049], [2.586, 4.523, 5.546], [4.535, 4.995, 7.537], [11.123, 4.9, 6.881], [8.44, 5.459, 6.477], [6.525, 4.439, 9.611], [6.008, 1.136, 6.776], [3.749, 6.982, 0.853], [8.682, 3.28, 11.107], [4.467, 5.01, 2.876], [10.484, 9.368, 0.147], [3.59, 11.011, 8.152], [2.119, 5.339, 1.845], [6.169, 2.983, 3.148], [7.392, 3.017, 5.653], [5.033, 0.436, 3.863], [6.062, 2.603, 0.515], [8.332, 6.223, 9.038], [0.746, 11.021, 1.557], [6.885, 5.224, 1.013], [0.848, 6.841, 11.005], [1.87, 1.619, 5.864], [6.425, 7.706, 7.206], [5.313, 7.41, 3.361], [9.072, 2.486, 2.967], [11.085, 1.786, 11.043], [5.754, 7.554, 9.9], [0.183, 10.365, 6.658], [7.882, 8.762, 10.852], [10.081, 4.612, 9.735], [7.754, 7.591, 4.758], [2.2, 0.253, 10.456], [9.093, 3.084, 7.699], [4.16, 4.392, 0.092], [3.504, 10.889, 1.92], [7.177, 1.666, 9.027], [9.011, 8.759, 8.22], [5.555, 9.353, 1.061], [7.528, 0.401, 0.298], [9.389, 6.293, 0.468], [4.99, 0.484, 10.429], [1.266, 4.08, 10.708], [8.682, 5.166, 3.76], [3.459, 9.324, 10.595], [0.986, 8.335, 2.103], [4.48, 2.988, 5.307], [1.647, 10.38, 4.333], [6.376, 10.066, 8.641], [2.325, 2.792, 3.232], [10.569, 0.72, 4.578], [0.205, 4.415, 4.005], [7.598, 0.718, 4.637], [0.79, 9.822, 9.159], [9.126, 10.663, 2.144], [3.196, 5.83, 9.371], [6.937, 9.755, 2.953], [3.402, 8.704, 2.941], [9.962, 0.164, 9.536], [6.008, 5.401, 5.137], [3.249, 8.467, 8.179], [8.909, 0.255, 7.129], [10.631, 6.888, 4.906], [10.885, 3.953, 1.628], [5.288, 9.266, 5.05]]}}, "structure_relaxed_by_dft": {"cubic_cell_side_angstrom": 11.063, "positions_angstrom": {"Al": [[1.253, 3.888, 2.588], [7.521, 4.712, 5.086], [2.562, 2.827, 4.985], [2.59, 9.79, 9.055], [3.673, 10.926, 0.171], [4.707, 8.11, 11.061], [8.945, 7.014, 3.757], [4.335, 4.822, 5.634], [0.914, 0.322, 5.494], [9.726, 4.043, 3.025], [10.569, 3.446, 10.937], [7.455, 1.837, 10.683]], "Nb": [[9.007, 0.764, 3.624], [7.094, 8.22, 8.854], [8.192, 5.138, 10.586], [5.508, 3.936, 1.506], [4.718, 4.21, 9.199], [0.851, 5.896, 5.171], [1.862, 9.881, 2.596], [5.209, 0.528, 8.522], [10.512, 7.76, 0.944], [5.944, 7.504, 5.332], [0.334, 0.037, 10.658], [9.484, 4.858, 7.721], [3.163, 6.723, 7.493], [7.738, 9.668, 1.156], [2.166, 5.513, 10.984], [3.601, 6.603, 2.743], [7.833, 1.654, 7.071], [5.077, 9.675, 3.116], [10.17, 10.001, 7.987], [5.811, 1.875, 4.655]], "O": [[1.482, 6.865, 6.78], [9.042, 7.949, 2.256], [4.509, 2.493, 8.715], [4.032, 6.746, 5.776], [2.109, 6.633, 3.962], [2.501, 4.567, 5.479], [4.487, 4.992, 7.432], [11.01, 4.932, 6.761], [8.33, 5.46, 6.429], [6.494, 4.366, 9.53], [5.927, 1.145, 6.742], [3.724, 6.87, 0.819], [8.623, 3.188, 11.005], [4.434, 4.921, 2.905], [10.296, 9.341, 0.116], [3.62, 10.875, 8.062], [2.091, 5.251, 1.838], [6.107, 2.935, 3.164], [7.269, 3.067, 5.65], [4.954, 0.442, 3.885], [6.124, 2.481, 0.588], [8.253, 6.194, 9.013], [0.794, 10.908, 1.485], [6.8, 5.142, 1.034], [0.822, 6.834, 10.911], [1.822, 1.661, 5.974], [6.338, 7.596, 7.174], [5.293, 7.4, 3.284], [8.935, 2.506, 3.04], [10.995, 1.768, 10.92], [5.67, 7.37, 9.809], [0.269, 10.172, 6.568], [7.848, 8.513, 10.731], [9.974, 4.554, 9.62], [7.668, 7.651, 4.721], [2.216, 0.29, 10.29], [9.073, 3.025, 7.543], [4.115, 4.278, 0.083], [3.528, 10.824, 1.903], [7.2, 1.579, 8.917], [8.964, 8.592, 8.106], [5.663, 9.13, 1.11], [7.614, 0.199, 0.294], [9.352, 6.076, 0.605], [5.022, 0.514, 10.378], [1.234, 4.04, 10.582], [8.548, 5.212, 3.66], [3.486, 9.273, 10.556], [0.748, 8.3, 2.179], [4.383, 3.005, 5.307], [1.751, 10.382, 4.304], [6.361, 9.917, 8.626], [2.254, 2.705, 3.274], [10.517, 0.759, 4.597], [0.161, 4.412, 3.969], [7.551, 0.771, 4.827], [0.806, 9.693, 9.097], [9.182, 10.639, 2.221], [3.116, 5.734, 9.266], [6.927, 9.872, 2.978], [3.344, 8.623, 2.776], [9.893, 0.156, 9.381], [5.944, 5.428, 5.071], [3.244, 8.366, 8.159], [8.909, 0.186, 7.019], [10.484, 6.932, 4.613], [10.785, 3.856, 1.618], [5.162, 9.208, 4.991]]}}, "run_times": ["melt and quench on the learned potential PET-MAD-S 1.6 (with VASP's single points, to correct its pressure), 6 runs (100 to 101 atoms): 7,732 to 10,149 s each on 4 vCPUs (AMD EPYC).", "r²SCAN+rVV10 relaxation in VASP, 6 runs (100 to 101 atoms): 393 to 802 s each on 16 vCPUs (AMD EPYC).", "r²SCAN response to a field in VASP, 4 runs (100 atoms): 1,890 to 4,296 s each on 16 vCPUs (AMD EPYC, Intel Xeon).", "r²SCAN+rVV10 force constants in VASP, 4 runs (100 atoms): 564 to 943 s each on 16 vCPUs (AMD EPYC, Intel Xeon).", "r²SCAN+rVV10 elastic constants in VASP, 6 runs (100 to 101 atoms): 913 to 1,555 s each on 16 vCPUs (AMD EPYC, Intel Xeon).", "HSE06 levels in VASP, 4 runs (100 atoms): 256 to 316 s each on 16 vCPUs (AMD EPYC).", "r²SCAN optical spectrum in VASP, 4 runs (100 atoms): 572 to 1,257 s each on 16 vCPUs (AMD EPYC, Intel Xeon).", "r²SCAN response to a field in VASP (again, by damped steps, as the Born charges had missed their sum rule) (100 atoms): 6,259 s on 16 vCPUs (AMD EPYC).", "r²SCAN response to a field in VASP (again, by damped steps, as the Born charges had missed their sum rule), with no result: 6,964 s on 16 vCPUs (AMD EPYC)."]}